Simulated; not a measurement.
{"material": "amorphous Si₄₆B₃₁Ti₁₄Al₉ oxide", "family": "silicate glasses and oxynitrides", "design": {"base": "Si", "second": "Al", "second_percent": 9, "third": "B", "third_percent": 31, "fourth": "Ti", "fourth_percent": 14, "nitrogen": 0}, "nominal_atomic_percent": {"Al": 3.21, "B": 11.07, "O": 64.29, "Si": 16.43, "Ti": 5.0}, "method": "One cell of this glass, which learned potentials quenched from the melt and DFT then relaxed. One cell's values scatter about the glass's. Springs kept the hot anions from pairing. So fast a quench leaves more disorder than a real glass has, and the composition may really crystallise or unmix. VASP then calculated the cells in r²SCAN+rVV10 at one k-point, without spin. A cell counts as relaxed if no force is over 0.15 eV/Å. A learned potential proposes how the ions follow a strain or a field, and directions in which it slides are pinned. That can leave one cell's modulus a fifth too high. The moduli are Voigt's averages, an upper bound. Neighbours are counted within 1.32 times the cation's usual distance to its three nearest anions, and their means are over the cations. The mean bond length averages each kind of bond's median. The formation energy is from the elements' crystals and molecules, whose runs had their own cutoff and k-meshes, with no correction. The electrons' responses are plain r²SCAN's. The spectrum is of independent electrons on a finer mesh, with the empty bands raised by HSE06's shift. Tauc's line is fitted where α is 30,000 to 200,000 per cm, and no gap is given where it ends well below the cells' lowest transitions. The index is at 633 nm, from ε∞ in a finite field, with that spectrum's dispersion.", "check_against_measurements": {"summary": "Against measurements on dense films and bulk glasses of oxides and oxynitrides, this method's mean error, and its root-mean-square error in a change, were: density 1% low and 5% (45 cases); Young's modulus 18% low and 21% (29 cases); index 1% high and 3% (34 cases); dielectric constant κ 3% low and 37% (76 cases); Tauc gap 13% low and 23% (31 cases, and 1 with no value). Over amorphous materials of all sorts, they were 1% high and 2% for 50 bond lengths, and 1% high and 13% for 53 coordination numbers. No formation energy or thermal conductivity was compared.", "properties": {"density": {"bar": "met", "least_change_taken_as_resolved": "12%"}, "Young's modulus": {"bar": "missed, with an error in a change of 21% (23% among films), against a bar of 11% and 64% for predicting no change", "least_change_taken_as_resolved": "26%"}, "refractive index": {"bar": "missed, with an error in a change of 4.1% among films, against a bar of 3.5% and 19% for predicting no change", "least_change_taken_as_resolved": "7%"}, "dielectric constant κ": {"bar": "missed, with an error in a change of 37% (45% among films), against a bar of 15% and 90% for predicting no change", "least_change_taken_as_resolved": "57%"}, "Tauc gap": {"bar": "missed, with an error in a change of 23%, against a bar of 9% and 39% for predicting no change", "least_change_taken_as_resolved": "26%"}, "mean bond length": {"bar": "missed, with an error in a change of 2.7% among films, against a bar of 2% and 22% for predicting no change", "least_change_taken_as_resolved": "4%"}, "mean coordination number": {"bar": "missed, with an error in a change of 13% (15% among films), against a bar of 10% and 69% for predicting no change", "least_change_taken_as_resolved": "17%"}}}, "atoms_in_the_cell": {"Al": 3, "B": 11, "O": 65, "Si": 17, "Ti": 5}, "density_g_per_cm3": 2.298, "youngs_modulus_gpa": 50.647, "mean_coordination": 3.75, "mean_bond_length_angstrom": 1.599, "formation_energy_ev_per_atom": -2.888, "static_dielectric_constant": 4.54, "refractive_index": 1.565, "tauc_gap_ev": 4.999, "bulk_modulus_gpa": 29.999, "shear_modulus_gpa": 20.781, "electronic_dielectric_constant": 2.405, "hse06_gap_between_levels_at_gamma_ev": 4.591, "failures": [], "structure_from_the_learned_potential": {"cubic_cell_side_angstrom": 11.224, "positions_angstrom": {"Al": [[5.455, 1.613, 0.696], [2.644, 6.13, 9.827], [8.081, 4.763, 5.427]], "B": [[10.445, 6.239, 4.568], [0.082, 1.822, 5.421], [7.088, 2.067, 5.993], [1.332, 10.16, 1.162], [0.191, 8.516, 4.399], [4.141, 7.645, 4.828], [7.301, 5.046, 10.11], [3.095, 0.465, 2.205], [1.363, 4.344, 8.302], [3.965, 0.356, 4.484], [5.422, 5.535, 5.254]], "O": [[8.531, 1.083, 3.42], [3.722, 5.989, 11.199], [0.374, 6.853, 1.641], [0.146, 9.73, 5.033], [3.32, 7.365, 8.773], [10.171, 5.047, 0.453], [10.401, 7.614, 4.551], [10.4, 0.877, 5.79], [8.523, 8.325, 8.809], [3.553, 11.011, 3.324], [1.903, 0.936, 9.606], [5.449, 5.993, 2.026], [5.34, 8.982, 1.63], [9.946, 9.923, 7.249], [7.724, 8.891, 0.012], [2.496, 4.622, 8.951], [4.358, 6.299, 4.918], [10.656, 1.65, 10.834], [5.876, 6.962, 8.005], [1.979, 8.964, 1.202], [7.919, 5.549, 6.954], [3.529, 4.268, 1.993], [0.987, 4.973, 7.132], [0.987, 6.336, 10.367], [4.348, 10.795, 5.575], [8.55, 0.511, 0.948], [0.463, 5.637, 4.656], [5.508, 4.905, 6.451], [6.562, 4.646, 9.035], [4.643, 0.428, 8.408], [6.497, 1.968, 7.23], [4.775, 9.161, 7.373], [0.045, 10.285, 0.772], [2.026, 0.09, 1.494], [1.869, 3.034, 0.403], [7.378, 10.518, 7.834], [9.334, 10.693, 9.607], [9.109, 3.021, 1.755], [5.256, 8.757, 9.882], [3.135, 8.248, 5.554], [8.778, 10.215, 4.983], [9.339, 5.489, 4.551], [7.185, 7.662, 3.063], [11.049, 3.155, 5.584], [7.772, 4.118, 10.994], [3.921, 1.713, 4.67], [1.322, 1.427, 4.941], [9.921, 7.523, 10.92], [8.03, 5.374, 2.087], [6.632, 2.075, 1.845], [5.723, 0.085, 11.203], [4.988, 8.475, 4.181], [2.372, 10.318, 7.213], [7.599, 6.375, 10.319], [1.255, 8.339, 3.59], [7.725, 3.059, 5.421], [6.857, 0.776, 5.365], [3.789, 1.598, 1.789], [6.72, 10.284, 3.402], [6.568, 5.412, 4.383], [0.496, 3.379, 8.799], [2.978, 6.827, 2.377], [4.58, 2.892, 11.133], [2.741, 2.026, 7.033], [2.336, 3.851, 5.145]], "Si": [[3.536, 9.556, 6.404], [3.368, 3.058, 0.946], [8.796, 4.419, 1.01], [6.07, 8.843, 3.048], [1.637, 7.696, 2.17], [0.877, 4.435, 5.628], [8.18, 1.716, 1.968], [6.488, 5.516, 7.664], [7.754, 11.183, 4.237], [8.447, 7.749, 10.33], [2.619, 2.302, 5.442], [4.76, 7.984, 8.557], [11.02, 6.426, 0.178], [10.169, 10.49, 5.771], [3.911, 5.796, 1.534], [8.787, 9.849, 8.361], [6.824, 6.105, 2.819]], "Ti": [[2.863, 0.615, 8.15], [6.023, 9.56, 0.041], [9.956, 0.049, 11.173], [5.968, 0.207, 7.22], [0.936, 2.37, 10.218]]}}, "structure_relaxed_by_dft": {"cubic_cell_side_angstrom": 11.223, "positions_angstrom": {"Al": [[5.454, 1.543, 0.684], [2.417, 5.95, 9.902], [8.071, 4.868, 5.36]], "B": [[10.482, 6.319, 4.568], [0.164, 1.85, 5.475], [7.163, 2.153, 5.921], [1.436, 10.118, 1.078], [0.233, 8.615, 4.364], [4.139, 7.739, 4.847], [7.291, 4.992, 10.059], [3.196, 0.387, 2.299], [1.152, 4.079, 8.223], [4.095, 0.369, 4.583], [5.364, 5.603, 5.256]], "O": [[8.619, 1.078, 3.387], [3.498, 5.815, 0.04], [0.324, 6.861, 1.668], [0.209, 9.805, 5.044], [3.219, 6.936, 8.707], [10.079, 5.103, 0.451], [10.463, 7.694, 4.55], [10.443, 0.927, 5.81], [8.553, 8.339, 8.809], [3.668, 10.989, 3.448], [2.091, 1.043, 9.686], [5.371, 6.03, 1.984], [5.222, 9.039, 1.711], [9.99, 9.938, 7.257], [7.456, 8.833, 11.134], [1.996, 4.31, 9.298], [4.291, 6.383, 4.979], [10.766, 1.787, 10.731], [5.837, 6.932, 8.092], [2.001, 8.867, 1.059], [7.867, 5.619, 6.899], [3.567, 4.187, 2.111], [1.087, 4.897, 7.132], [0.813, 6.442, 10.352], [4.5, 10.815, 5.699], [8.736, 0.487, 0.923], [0.506, 5.711, 4.692], [5.459, 4.933, 6.435], [6.567, 4.584, 8.974], [4.755, 0.41, 8.397], [6.632, 2.045, 7.192], [4.55, 8.995, 7.501], [0.2, 10.357, 0.585], [2.153, 11.178, 1.591], [1.888, 2.969, 0.496], [7.4, 10.491, 7.755], [9.314, 10.75, 9.586], [9.122, 3.02, 1.716], [4.865, 8.545, 10.01], [3.099, 8.421, 5.456], [8.828, 10.255, 5.0], [9.36, 5.589, 4.526], [7.172, 7.682, 2.942], [11.106, 3.193, 5.476], [7.726, 4.076, 10.974], [4.033, 1.728, 4.744], [1.449, 1.43, 5.146], [9.768, 7.616, 11.059], [7.928, 5.312, 2.085], [6.697, 1.944, 1.781], [5.601, 0.015, 11.145], [5.113, 8.492, 4.283], [2.392, 10.505, 7.195], [7.609, 6.32, 10.248], [1.242, 8.487, 3.477], [7.74, 3.163, 5.314], [6.918, 0.854, 5.308], [3.856, 1.534, 1.847], [6.781, 10.301, 3.395], [6.505, 5.505, 4.364], [0.404, 2.95, 8.398], [2.909, 6.775, 2.432], [4.587, 2.865, 11.183], [2.987, 2.2, 7.112], [2.409, 3.881, 5.107]], "Si": [[3.52, 9.621, 6.453], [3.386, 2.998, 1.025], [8.736, 4.406, 0.996], [6.078, 8.885, 3.057], [1.62, 7.699, 2.131], [0.94, 4.454, 5.577], [8.261, 1.671, 1.922], [6.457, 5.516, 7.645], [7.816, 11.208, 4.22], [8.348, 7.753, 10.314], [2.747, 2.362, 5.515], [4.563, 7.78, 8.614], [10.891, 6.504, 0.22], [10.219, 10.539, 5.791], [3.82, 5.721, 1.591], [8.808, 9.865, 8.349], [6.752, 6.13, 2.774]], "Ti": [[2.987, 0.736, 8.181], [5.766, 9.472, 0.024], [10.111, 0.164, 11.06], [6.065, 0.309, 7.184], [1.072, 2.501, 10.114]]}}, "run_times": ["melt and quench on the learned potential PET-MAD-S 1.6 (with VASP's single points, to correct its pressure), 6 runs (98 to 101 atoms): 6,265 to 8,090 s each on 4 vCPUs (AMD EPYC).", "r²SCAN+rVV10 relaxation in VASP, 6 runs (98 to 101 atoms): 427 to 2,849 s each on 16 vCPUs (AMD EPYC).", "r²SCAN response to a field in VASP, 4 runs (98 to 101 atoms): 1,541 to 2,054 s each on 16 vCPUs (AMD EPYC).", "r²SCAN response to a field in VASP (again, by damped steps, as the Born charges had missed their sum rule), 3 runs (98 to 101 atoms): 1,457 to 3,091 s each on 16 vCPUs (AMD EPYC).", "r²SCAN+rVV10 force constants in VASP, 4 runs (98 to 101 atoms): 548 to 911 s each on 16 vCPUs (AMD EPYC).", "r²SCAN+rVV10 elastic constants in VASP, 5 runs (98 to 101 atoms): 1,032 to 1,222 s each on 16 vCPUs (AMD EPYC).", "HSE06 levels in VASP, 4 runs (98 to 101 atoms): 158 to 163 s each on 16 vCPUs (AMD EPYC).", "r²SCAN optical spectrum in VASP, 4 runs (98 to 101 atoms): 334 to 849 s each on 16 vCPUs (AMD EPYC, Intel Xeon).", "r²SCAN+rVV10 elastic constants in VASP, with no result: 1,262 s on 16 vCPUs (AMD EPYC)."]}